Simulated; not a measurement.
{"formula": "TiTaPdCu", "space_group": "P4mm", "property": "plasma frequency and Fermi velocity", "method": {"name": "r²SCAN", "program": "The DFT code and BoltzTraP2 26.3.1", "known_error": "In our tests on 28 metals, its plasma frequencies missed the measured ones by 13% in the median and were mostly too high, most of all in the magnets Fe and FeSn, at 1.7 and 2.6 times the measured."}, "notes": ["BoltzTraP2 interpolated the bands from 312 irreducible k-points. The sums over the Fermi surface are at 300 K, without spin–orbit coupling. The plasma frequency is Drude's, unscreened. All electrons are taken to have one mean free path λ, which isn't calculated. Correlations that make electrons heavier are left out."], "structure": {"cell": {"a": 3.165, "c": 6.056}, "sites": [["Ti", "1a", 0, 0, 0], ["Ta", "1b", 0.5, 0.5, 0.2917], ["Pd", "1b", 0.5, 0.5, 0.7637], ["Cu", "1a", 0, 0, 0.5271]], "relaxed_in": "r²SCAN", "starting_structure": "a calculated one from the Alexandria database"}, "values": {"plasma_frequency_eV": 4.29, "rms_fermi_velocity_1e5_m_per_s": 4.49, "resistivity_times_mean_free_path_1e-16_ohm_m2": 12.4, "lowest_plasma_frequency_eV": 3.29, "highest_plasma_frequency_eV": 4.71, "resistivity_times_mean_free_path_along_best_axis_1e-16_ohm_m2": 10.3, "resistivity_times_mean_free_path_along_worst_axis_1e-16_ohm_m2": 20.9}, "ground_state": {"method": "r²SCAN", "program": "dft", "energy_above_hull_meV_per_atom": 64, "magnetic_order": "none"}, "notes_on_the_results": {"notes": ["The plasma frequency is 4.71 eV in the ab plane and 3.29 along c, with a root mean square of 4.29. On their own k-mesh, these sums have 0.53 states per eV and atom at the Fermi level.", "The resistivity times λ is 10.3 × 10⁻¹⁶ Ω m² in the ab plane and 20.9 along c, with a harmonic mean of 12.4."]}, "run_times": {"this_property": ["r²SCAN single point with band energies, 3 runs (4 atoms, 810 k-points): from 13 s (bands at 126 k-points) to 16 s (bands at 320 k-points) on 4 vCPUs (AMD EPYC), summing to 44 s.", "BoltzTraP2, band interpolation and Boltzmann transport, 2 runs (4 atoms, 3 bands): 4 s (126 irreducible k-points) and 5 s (312 irreducible k-points) on 4 vCPUs (AMD EPYC).", "Together these used 3.5 vCPU-minutes."]}}